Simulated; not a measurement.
{"formula": "MgGa2SnAs4", "space_group": "I-42m", "property": "piezoelectric response", "method": {"name": "r²SCAN+rVV10, from the Berry phases and stresses of strained cells, the Born charges and the vibrations at Γ, at 0 K, with the response to a field in r²SCAN", "program": "dft", "known_error": "In our tests of r²SCAN on three crystals like wurtzite, d₃₃ was 2 to 20% from the measured one, and a soft crystal's coefficients, or those whose electrons' and atoms' parts largely cancel, can be much further off."}, "notes": ["The coefficients are the independent ones of one domain, in Voigt's notation, with x along a and y in the plane of a and b. e is for a held strain, and d for a free crystal.", "The values leave out spin–orbit coupling.", "The remaining notes are on the crystal's structure and ground state.", "With spin–orbit coupling a gap in r²SCAN+rVV10 is usually too narrow, so it needn't be nearer the real one than the gap without."], "caution": "Some of these results are doubtful; see the notes after them.", "values": {"largest_longitudinal_e_C_per_m2": 0.07, "largest_longitudinal_d_pC_per_N": 0.8, "largest_shear_d_pC_per_N": 2.6, "size_of_hydrostatic_d_pC_per_N": 0.0, "largest_longitudinal_g_mV_m_per_N": 6.5, "largest_thickness_coupling_k2_percent": 0.0, "largest_shear_thickness_coupling_k2_percent": 0.1, "largest_clamped_film_e31f_C_per_m2": 0.11, "largest_harvesting_figure_GPa": 0.1, "e_C_per_m2": {"e14": -0.03, "e36": -0.11}, "d_pC_per_N": {"d14": -0.7, "d36": -2.6}, "elastic_constants_GPa": {"C11": 91.2, "C12": 49.4, "C13": 49.1, "C33": 98.2, "C44": 42.6, "C66": 44.2}}, "structure": {"cell": {"a": 5.819, "c": 11.735}, "sites": [["Mg", "2a", 0, 0, 0], ["Ga", "4d", 0, 0.5, 0.25], ["Sn", "2b", 0, 0, 0.5], ["As", "8i", 0.2471, 0.2471, 0.1333]], "relaxed_in": "r²SCAN+rVV10", "starting_structure": "a calculated one from the Alexandria database"}, "ground_state": {"method": "r²SCAN+rVV10", "program": "dft", "energy_above_hull_meV_per_atom": 24, "magnetic_order": "none"}, "notes_on_the_results": {"notes": ["The longitudinal e is largest in size along (x, y, z) = (0.58, 0.58, 0.58), at −0.07 C/m². Of that, −0.76 comes from the electrons with the atoms held, and +0.69 from the atoms' shifts.", "A plate's most nearly longitudinal thickness vibration has a coupling k² of under 0.1%, however the plate is cut. A shear thickness vibration's k² is up to 0.1%, with the normal along (x, y, z) = (0.70, 0.00, 0.71). Its motion is along (x, y, z) = (0.00, 1.00, 0.00), with an e of 0.07 C/m² in size and a stiffness at zero field of 43.3 GPa. The static permittivity along that normal is 13.3.", "In a film that its substrate holds in the plane, the transverse coefficient e₃₁,f, which is the charge on its faces for a stretch in the plane, is up to 0.11 C/m² in size, with the film's normal along c. With that normal, e₃₁,f is −0.11 C/m² for a stretch along (x, y, z) = (0.71, 0.71, 0.00), against +0.11 for one across that. Of the −0.11, −0.68 comes from the electrons with the atoms held, and +0.57 from the atoms' shifts, to which the vibration at 247 cm⁻¹ (48% As and 45% Ga, by kinetic energy) gives +0.44. The harvesting figure e₃₁,f²/ε is up to 0.1 GPa, with the normal along c, where the film's relative permittivity is 13.4.", "In size, the largest longitudinal d is 0.8 pC/N, along (x, y, z) = (0.58, 0.58, 0.58). The largest voltage coefficient g of a plate with electrodes on its faces, which is d over the free crystal's permittivity, both along its normal, is 6.5 mV m/N, along (x, y, z) = (0.58, 0.58, 0.57). The largest shear coefficient of any cut is 2.6 pC/N in size, with the field along c, and the shear in the plane normal to the field. The crystal isn't polar, so an equal pressure on all sides gives no polarisation.", "The electrons' and the atoms' parts largely cancel, so e and the figures that follow from it are rough.", "The remaining notes are on the crystal's structure and ground state.", "At its size, the gap in r²SCAN+rVV10 is typically 20 to 40% too narrow, by our tests, and can be under half the real one."]}, "run_times": {"this_property": ["r²SCAN+rVV10 finite-difference Γ-point phonons with their ground state (8 atoms, 147 k-points): 42 s on 16 vCPUs (AMD EPYC).", "r²SCAN DFPT permittivity and Born charges with their ground state (8 atoms, 147 k-points, 147-point k-mesh for the density and further k-points of its own for the field's response): 46 s on 16 vCPUs (AMD EPYC).", "r²SCAN+rVV10 single point with Berry-phase polarisation (8 atoms, 8×8×8 k-mesh): 65 s on 4 vCPUs (AMD EPYC).", "r²SCAN+rVV10 single point with Berry-phase polarisation, 4 runs (8 atoms, 8×8×8 k-mesh): 30 to 62 s each on 16 vCPUs (AMD EPYC), summing to 3.1 min.", "Together these used 77 vCPU-minutes."]}}